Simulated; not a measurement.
{"formula": "InAlS2", "space_group": "C2/m", "property": "refractive index and optical absorption", "method": {"name": "r²SCAN+rVV10 by independent particles, moved to HSE06's gap, without excitons, local fields, phonons or spin–orbit coupling", "program": "dft", "known_error": "In our tests on 54 crystals with direct gaps over 1.2 eV, it missed the refractive index measured below the gap by 3% on average, while Abbe numbers were about a quarter too high, and absorption near the edge was often only half the measured."}, "notes": ["The onsets share the error of HSE06's gap. In our tests on 150 semiconductors to which it gave 1 to 4 eV, HSE06 missed the measured gap by 0.3 eV on average, and was up to about 1 eV too narrow in ionic ones.", "Coordinates of k are in the reciprocal axes of the conventional cell.", "The remaining notes are on the crystal's structure and ground state.", "The gap in r²SCAN+rVV10 is typically 20 to 30% too narrow, by our tests."], "structure": {"cell": {"a": 11.01, "b": 5.777, "c": 6.821, "beta": 113.09}, "sites": [["In", "4i", 0.1663, 0, 0.6251], ["Al", "4g", 0, 0.2507, 0], ["S", "4i", 0.1674, 0, 0.0483], ["S", "4i", 0.4498, 0, 0.7256]], "relaxed_in": "r²SCAN+rVV10", "starting_structure": "a calculated one from the Alexandria database"}, "values": {"refractive_index_at_long_wavelengths": 2.54, "electronic_permittivity": 6.47, "refractive_index_at_589_nm": 2.87, "refractive_index_at_589_nm_by_polarisation": {"along b": 2.56, "along c": 2.79, "perpendicular to the bc plane": 3.23}, "birefringence_at_long_wavelengths": 0.329, "birefringence_at_589_nm": 0.669, "abbe_number": null, "onset_of_direct_absorption_at_1_per_μm_eV": 2.19, "onset_above_band_gap_eV": 0.14, "onset_of_direct_absorption_at_10_per_μm_eV": 2.81, "direct_absorption_at_589_nm_per_μm": 0, "efficiency_of_an_ideal_solar_cell_0.5_μm_thick_by_direct_absorption_percent": 16.8}, "ground_state": {"method": "r²SCAN+rVV10", "program": "dft", "energy_above_hull_meV_per_atom": 115, "magnetic_order": "none"}, "notes_on_the_results": {"notes": ["Every transition is moved up by 0.34 eV, which makes the least direct gap 2.16 eV, as in HSE06. The band gap in HSE06 is 2.05 eV, and without phonons nothing is absorbed between the two.", "The transition across r²SCAN+rVV10's least direct gap, at a point near k = (0.96, 0.32, −0.49), is weak: its Kane energy 2|p|²/m is 0.82 eV, as a mean over polarisations. The first transition at that point whose mean Kane energy is 1 eV or more lies 1.38 eV higher.", "Some polarisation reaches 1 per μm at 2.16 eV, and at 2.58 eV all of them do, a spread of 0.42 eV. The first polarisation lies perpendicular to the bc plane and the last along b, 90° apart.", "Up to 9 eV, the mean ε₂, smoothed by 0.1 eV, has peaks of 8.0 at 3.9 eV, 7.4 at 5.3 eV and 7.7 at 6.1 eV.", "The mean index rises by 0.3296 from 656 to 486 nm, for an Abbe number of 5.7, which doesn't count, since the crystal absorbs at or near those wavelengths.", "Sunlight (AM1.5G) offers 13.5 mA/cm² above the band gap of 2.05 eV, of which a film 500 nm thick on a mirror, with no reflection at its front, absorbs 10.5 by direct transitions. With only the radiative loss of a perfect absorber with that gap, a film's efficiency would be 16.8%.", "The remaining notes are on the crystal's structure and ground state.", "The crystal's relaxation began in space group C2 with 8 atoms in the primitive cell, and ended within 0.03 Å of the higher symmetry of space group C2/m.", "The crystal lies 115 meV per atom above another structure of this formula, one from OQMD in space group I4/mcm."]}, "run_times": {"this_property": ["HSE06 single point with band energies (8 atoms, 48 k-points, bands at 8 k-points): 29 s on 16 vCPUs (Intel Xeon).", "r²SCAN+rVV10 single point with independent-particle optics (8 atoms, 100 k-points, 65 bands, k·p interpolation between the k-points): 70 s on 4 vCPUs (Intel Xeon).", "r²SCAN+rVV10 single point with independent-particle optics (8 atoms, 100 k-points, 1 k-point for the optics, 15 empty bands): 51 s on 4 vCPUs (Intel Xeon).", "Together these used 16 vCPU-minutes."]}}